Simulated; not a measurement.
{"formula": "Na3(HSO4)(SO4)", "space_group": "P2_1/c", "property": "surface energy and band edges", "of": {"face": "(0 1 0)", "terminations": ["half a plane of Na, with O at 0.90 Å beneath it as cut", "half a plane of Na, with O at 0.90 Å beneath it as cut"]}, "method": {"name": "r²SCAN on a slab, with HSE06 for the band edges that are marked so", "program": "dft", "known_error": "In our tests on ten faces, ionisation energies were on average 0.4 eV off in HSE06 and 0.8 in r²SCAN, and up to 1.1 and 1.7 too low (MgO), and seven faces' affinities 0.3 and 0.4 eV off on average, and up to 0.9 and 1.2; the surface energy is untested."}, "notes": ["The band edges are the crystal's own, and leave out the face's states in the gap, which either side may hold.", "The cut leaves half of one plane on each side, and a face that ends in a whole plane can have very different values.", "The cut breaks 18.8 Na–O (2.21 to 2.56 Å) bonds per nm², for the two new faces together.", "The slab's two sides end in the same planes, but their atoms may lie differently, so its energy and stress are their means, and any pair of numbers has one for each.", "The slab is bare and stoichiometric. A learned potential (PET-OMat) chose its cut and starting positions, from which r²SCAN relaxed it, with its middle held. A reconstruction may have been missed.", "The remaining notes are on the crystal's structure and ground state.", "The gap in r²SCAN is typically 20 to 30% too narrow, by our tests."], "caution": "Some of these results are doubtful; see the notes after them.", "structure": {"cell": {"a": 8.673, "b": 9.616, "c": 9.081, "beta": 108.7}, "sites": [["Na", "2a", 0, 0, 0], ["Na", "2d", 0.5, 0, 0.5], ["Na", "4e", 0.1129, 0.1556, 0.3715], ["Na", "4e", 0.2354, 0.0029, 0.7734], ["H", "4e", 0.3993, 0.7326, 0.3817], ["S", "4e", 0.1351, 0.679, 0.9043], ["S", "4e", 0.3593, 0.1922, 0.1424], ["O", "4e", 0.0361, 0.5923, 0.7734], ["O", "4e", 0.09, 0.673, 0.3733], ["O", "4e", 0.1125, 0.6326, 0.05], ["O", "4e", 0.2441, 0.1254, 0.006], ["O", "4e", 0.3108, 0.6626, 0.9187], ["O", "4e", 0.3402, 0.1426, 0.2869], ["O", "4e", 0.3474, 0.1555, 0.6268], ["O", "4e", 0.4668, 0.6496, 0.3534]], "relaxed_in": "r²SCAN", "starting_structure": "a measured one from the Crystallography Open Database", "slab": {"atoms": 168, "thickness_A": 28.8, "surface_cell": {"a": 8.67, "b": 9.08, "gamma": 108.7}}}, "values": {"mean_surface_energy_J_per_m2": 0.47, "ionisation_energy_eV": [5.3, 6.32], "electron_affinity_eV": [-0.72, 0.3], "ionisation_energy_hse06_eV": [6.19, 7.21], "electron_affinity_hse06_eV": [-0.99, 0.03], "filled_surface_states_above_valence_top_eV": 0.33, "mean_tensile_surface_stress_averaged_over_directions_N_per_m": -0.2, "outer_atoms_move_out_from_slab_middle_A": [{"Na": -0.3}, {"Na": -0.75}]}, "ground_state": {"method": "r²SCAN", "program": "dft", "energy_above_hull_meV_per_atom": 0, "magnetic_order": "none"}, "notes_on_the_results": {"notes": ["Relaxing moves O atoms by up to 1.2 Å, so the values are of a face that has rearranged, and may no longer end as it was cut.", "The slab's lowest empty level lies 1.1 eV below the crystal's conduction band. It isn't counted as a state of the face, since it is bound by under 0.7 eV, if at all, and so probably spreads into the vacuum.", "The gap is wider than any in our tests, so the band edges may be off by more than in those.", "Another cut of this face gives 0.39 J/m², as the mean of its two sides."]}, "run_times": {"this_property": ["The learned potential PET-OMat, first guess at the structure, which DFT may not use (56 atoms): 16 s on 4 vCPUs (AMD EPYC).", "The learned potential PET-OMat, screening and relaxations of candidate slabs, 4 runs: from 6.8 min (at most 128 atoms, 1 face) to 14 min (at most 128 atoms, 8 faces) on 16 vCPUs, summing to 43 min.", "r²SCAN relaxation in a fixed cell, 9 runs (4 k-points, cell with vacuum): from 96 s (112 atoms, 8 steps) to 4.8 min (168 atoms, 12 steps) on 16 vCPUs (Intel Xeon), summing to 26 min.", "r²SCAN single point, 19 runs: from 13 s (56 atoms, 24 k-points) to 3.4 min (168 atoms, 9 k-points, cell with vacuum) on 16 vCPUs (Intel Xeon), summing to 30 min.", "r²SCAN single point with band energies, 5 runs: from 11 s (56 atoms, 12 k-points, bands at 1 k-point) to 11 min (168 atoms, 9 k-points, bands at 17 k-points, cell with vacuum) on 16 vCPUs, summing to 27 min.", "r²SCAN single point with band energies (56 atoms, 8 k-points, bands at 1 k-point): 33 s on 4 vCPUs (Intel Xeon).", "HSE06 single point (56 atoms, 8 k-points): 44 s on 32 vCPUs (Intel Xeon).", "HSE06 single point, 3 runs (112 atoms, 4 k-points, cell with vacuum): 3.1 to 4.3 min each on 16 vCPUs (Intel Xeon), summing to 11 min.", "Together these used 37 vCPU-hours.", "These runs were for 5 cuts of its faces together."]}}